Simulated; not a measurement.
{"formula": "PtSi3As2", "space_group": "P1", "property": "doping limits", "method": {"name": "r²SCAN supercells of the charged native defects, at one k-point, corrected for their size, and set against HSE06's band edges", "program": "VASP 6.6.1, with our DFT code for the band edges and the permittivity, and pydefect 0.10.1 for the correction", "known_error": "Where two crystals' limits differed by 0.75 eV or more, the one with the lower value had reached the higher measured carrier density in 26 of 26 p-type pairs, mostly against three oxides, and 36 of 47 n-type ones, and in wide gaps the limits can be too hopeful by 0.7 eV or more."}, "notes": ["A limit is the Fermi level at which the first of these native defects costs nothing, and says nothing of whether a dopant dissolves or is shallow."], "structure": {"cell": {"a": 4.981, "b": 5.672, "c": 8.334, "alpha": 91.86, "beta": 93.25, "gamma": 108.06}, "sites": [["Pt", "1a", 0, 0, 0], ["Pt", "1a", 0.1417, 0.277, 0.428], ["Si", "1a", 0.1945, 0.7468, 0.8361], ["Si", "1a", 0.3239, 0.0518, 0.2341], ["Si", "1a", 0.4845, 0.312, 0.6563], ["Si", "1a", 0.7251, 0.6182, 0.102], ["Si", "1a", 0.8125, 0.2491, 0.1872], ["Si", "1a", 0.8188, 0.9044, 0.5021], ["As", "1a", 0.3373, 0.4081, 0.9124], ["As", "1a", 0.4394, 0.6853, 0.3144], ["As", "1a", 0.6402, 0.9866, 0.7515], ["As", "1a", 0.9402, 0.5613, 0.5942]], "relaxed_in": "r²SCAN", "starting_structure": "a calculated one from the Alexandria database"}, "values": {"host_band_gap_eV": 0.76, "p_type_limit_above_valence_band_eV": -0.27, "n_type_limit_below_conduction_band_eV": -0.11, "growth_for_these_limits": "the best for each doping"}, "ground_state": {"method": "r²SCAN", "program": "our DFT code", "energy_above_hull_meV_per_atom": 0, "magnetic_order": "none"}, "notes_on_the_results": {"notes": ["The limits are from vacancies of Pt, Si and As; interstitial Pt, Si and As; the antisites Pt on Si, Pt on As, Si on Pt, Si on As, As on Pt and As on Si. Of the sites of Si and As, only three each were calculated. Net charges are in brackets, with any spin. The elements' usual charges are no guide here, so each is taken with its electrons paired at growing charges of both signs, up to one that is too great for it, and beyond 4 only as far as its ions' full charges lead. Unpaired electrons are tried where one of those states has a level for them. A listed state needn't be the defect's stable one anywhere in the gap, and at a high charge may include carriers that the host traps beside it. A defect that rebuilds its bonds in a way that wasn't calculated may cost less, which would make a limit too hopeful. The supercell has 48 atoms, and its images lie 10.0 Å apart. There, at one mean-value k-point, away from Γ, VASP relaxed 244 defect structures with PBEsol, and then, with r²SCAN, each defect's best at each charge that it held. A relaxation stops, often at its first step in the second functional, once it is predicted to gain under 4 meV more in the first or 8 meV in the second, and that gain is counted. One that runs out of steps may have up to 50 meV left. The size correction (after Kumagai and Oba) uses a static permittivity of 19 to 22 by axis.", "Aligned by the mean electrostatic potential, HSE06's valence-band top lies 0.18 eV below r²SCAN's, and its conduction-band bottom 0.07 eV above r²SCAN's, whose gap is 0.51 eV with the supercell's settings. These values leave out spin–orbit coupling, which hardly changes the ground state's gap. The chemical potentials are bounded by the crystal's competing phases, calculated in our DFT code with r²SCAN at 0 K. Any lower form of its own formula is ignored.", "p-type limit: −0.27 eV, counted from the valence-band top into the gap, and so inside the band. Only with the Fermi level there would As on Si (+) cost nothing. By HSE06's edges that is too near the edge to tell whether p-type doping is hindered. This is in the growth that favours p-type doping most, with chemical potentials, counted from the elements at 0 K, of −1.36 eV for Pt, 0.00 eV for Si and −0.31 eV for As, in equilibrium with elemental Si and solid PtSiAs (structure by analogy). The limit depends on how stable solid PtSiAs really is, for which only a predicted structure was used.", "In that growth, with the Fermi level at the valence-band top, the formation energies, in the order in which the donors would pin it, are 0.27 eV for As on Si (+), 3.23 eV for interstitial Si (4+), 2.66 eV for interstitial Si (3+, spin 1/2), 0.93 eV for Pt on As (+), 4.10 eV for interstitial Pt (4+), 3.12 eV for the As vacancy (3+), 2.11 eV for interstitial Si (2+), 3.19 eV for interstitial As (3+), 3.39 eV for interstitial Pt (3+, spin 1/2), 4.55 eV for the Si vacancy (4+), 5.35 eV for Pt on Si (4+), 2.80 eV for Pt on Si (2+), 2.81 eV for interstitial Pt (2+), 1.43 eV for As on Pt (+), 4.61 eV for Pt on Si (3+, spin 1/2), 3.26 eV for the Si vacancy (2+), 3.28 eV for interstitial As (2+, spin 1/2), 3.39 eV for the Pt vacancy (2+), 2.64 eV for Pt on Si (+, spin 1/2), 2.65 eV for interstitial Pt (+, spin 1/2), 2.69 eV for the As vacancy (+), 2.86 eV for the Si vacancy (+, spin 1/2), 3.43 eV for interstitial As (+) and 3.55 eV for the Pt vacancy (+, spin 1/2). Where a defect costs more at a greater charge, by these energies it never takes that charge with the Fermi level in the gap. As on Si (+) has 1 Si at 2.47 Å, 2 As at 2.48 Å and 1 Pt at 2.48 Å, where Si had 1 Pt at 2.39 Å, 1 Si at 2.39 Å and 2 As at 2.40 to 2.43 Å.", "n-type limit: −0.11 eV, counted from the conduction-band bottom into the gap, and so inside the band. Only with the Fermi level there would Si on As (−) cost nothing. By HSE06's edges that is too near the edge to tell whether n-type doping is hindered. This is in the growth that favours n-type doping most, with chemical potentials, counted from the elements at 0 K, of −1.42 eV for Pt, −0.06 eV for Si and −0.19 eV for As, in equilibrium with solid SiAs (structure by analogy) and solid PtSiAs (structure by analogy). The limit depends on how stable solid SiAs and solid PtSiAs really are, for which only a predicted structure was used.", "In that growth, with the Fermi level at the conduction-band bottom, the formation energies, in the order in which the acceptors would pin it, are 0.11 eV for Si on As (−), 1.84 eV for the Si vacancy (3−, spin 1/2), 2.54 eV for the Si vacancy (4−), 1.40 eV for the Si vacancy (2−), 2.90 eV for Pt on Si (4−), 2.42 eV for Pt on Si (3−, spin 1/2), 3.38 eV for Pt on As (4−, spin 1/2), 2.57 eV for Pt on As (3−), 3.96 eV for the Pt vacancy (4−), 2.03 eV for Pt on Si (2−), 2.03 eV for Pt on As (2−, spin 1/2), 3.16 eV for As on Si (3−), 1.40 eV for Pt on As (−), 2.91 eV for the Pt vacancy (2−), 1.55 eV for the Si vacancy (−, spin 1/2), 3.94 eV for interstitial Si (2−), 2.01 eV for As on Si (−), 2.16 eV for As on Pt (−), 2.17 eV for Pt on Si (−, spin 1/2), 2.29 eV for the As vacancy (−), 3.10 eV for interstitial Pt (−, spin 1/2), 3.88 eV for interstitial Si (−, spin 1/2) and 3.95 eV for interstitial As (−). Where a defect costs more at a greater charge, by these energies it never takes that charge with the Fermi level in the gap. Si on As (−) has 3 Si at 2.30 to 2.36 Å and 1 Pt at 2.46 Å, where As had 3 Si at 2.34 to 2.40 Å and 1 Pt at 2.56 Å.", "The Pt vacancy (4+), the Pt vacancy (3+), the Si vacancy (3+), the As vacancy (2+), Pt on As (3+), Pt on As (2+), Si on Pt (2+), Si on Pt (+), Si on As (+), As on Pt (3+), As on Pt (2+), As on Si (3+) and As on Si (2+) are left out, since each doesn't hold that charge here, and takes electrons from the valence band or from distant atoms. The Pt vacancy (3−), the As vacancy (3−), the As vacancy (2−), interstitial Pt (2−), interstitial Si (4−), interstitial Si (3−), interstitial As (3−), interstitial As (2−), Si on Pt (2−), Si on Pt (−), Si on As (3−), Si on As (2−), As on Pt (3−), As on Pt (2−), As on Si (5−), As on Si (2−) and As on Si (4−) are left out, since each doesn't hold that charge here, and gives electrons to the conduction band or to distant atoms. Whether a defect holds a charge was tested only in PBEsol or r²SCAN, so a state that is left out might be held with the Fermi level between r²SCAN's band edge and HSE06's. Both limits lie beyond r²SCAN's own band edges, so such a state could pin the Fermi level sooner. A hole or an electron in a wide orbital that is made of a band's own states is taken to move with that band's edge from r²SCAN to HSE06. The formation energies above include that change, which is 0.18 eV for the Pt vacancy (+, spin 1/2), 0.36 eV for the Si vacancy (2+), 0.72 eV for the Si vacancy (4+), 0.18 eV for the Si vacancy (+, spin 1/2), 0.36 eV for the As vacancy (+), 0.36 eV for interstitial Pt (2+), 0.72 eV for interstitial Pt (4+), 0.54 eV for interstitial Pt (3+, spin 1/2), 0.18 eV for interstitial Pt (+, spin 1/2), 0.36 eV for interstitial Si (4+), 0.36 eV for Pt on Si (2+), 0.72 eV for Pt on Si (4+), 0.18 eV for Pt on Si (+, spin 1/2), 0.54 eV for Pt on Si (3+, spin 1/2), 0.14 eV for the Pt vacancy (4−), 0.14 eV for the Si vacancy (4−), 0.07 eV for the Si vacancy (3−, spin 1/2), 0.07 eV for interstitial Pt (−, spin 1/2), 0.07 eV for interstitial Si (−, spin 1/2), 0.14 eV for Pt on Si (4−), 0.07 eV for Pt on Si (3−, spin 1/2), 0.14 eV for Pt on As (3−), 0.07 eV for Pt on As (2−, spin 1/2), 0.22 eV for Pt on As (4−, spin 1/2), 0.14 eV for As on Pt (−) and 0.29 eV for As on Si (3−).", "The remaining notes are on the crystal's structure and ground state.", "At its size, the gap in r²SCAN is typically 20 to 40% too narrow, by our tests, and can be under half the real one."]}, "run_times": {"this_property": ["Our DFT code, r²SCAN single point (12 atoms, 48 k-points): 9 s on 4 vCPUs (AMD EPYC).", "Our DFT code, HSE06 single point with band energies (12 atoms, 80 k-points, bands at 9 k-points): 7.0 min on 16 vCPUs (Intel Xeon).", "Our DFT code, r²SCAN single point with band energies (12 atoms, 90 k-points, bands at 4 k-points): 41 s on 4 vCPUs (Intel Xeon).", "Our DFT code, r²SCAN DFPT Γ-point phonons, permittivity and Born charges with their ground state (12 atoms, 120 k-points, further k-points of its own for the field's response): 4.0 min on 16 vCPUs (AMD EPYC).", "pydefect, finite-size charge corrections, 296 runs: 1 to 4 s each on 4 vCPUs (AMD EPYC), summing to 11 min.", "Its runs, timed or not, include those on the perfect crystal, and any on an element, but not those behind its hull of competing phases."]}}